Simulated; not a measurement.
{"formula": "NbCo4Pt", "space_group": "F-43m", "property": "relaxed structure and formation energy", "method": {"name": "r²SCAN", "program": "dft", "known_error": "On magnetic metals in our tests, it missed measured formation enthalpies by 0.08 eV per atom and volumes by 2% on average. Its competing phases and elements may have used any of our builds. Put on one zero, their energies agreed within 0.13 meV per atom in nine of ten, but about one magnetic run in fifty ended in another state."}, "notes": ["A learned potential took the relaxation's first steps, and DFT finished it. No distortion of lower symmetry was looked for, except any that an order of spins or orbitals brings, so the crystal may be unstable against one.", "The values with spin–orbit coupling rest on a further run, with no atom moved and the spins started along c. All the others leave it out.", "The hull is built from a list of measured and predicted phases of these elements, in the same method. Most of those were relaxed by a learned potential and then loosely by DFT, which in a few left the potential's cell as it was.", "In our tests the cohesive energies of 22 transition metals missed by 0.4 eV per atom on average, and a compound carries its elements' errors in proportion.", "The states at the Fermi level are averaged over about 0.1 eV.", "The formation energy is relative to bcc Nb, ferromagnetic fcc Co (lower in r²SCAN than its usual form) and fcc Pt.", "Our list of phases has no other structure of this formula, so none was compared.", "r²SCAN puts the magnetic metals Cr, Fe and Co too low in energy beside many of their compounds, so one that has been made can seem unstable, most of all where that element is among its competing phases. In our tests, the formation energies of CoSb, Co₂P, Zr₂Co, HfCo₂, FeGe, FeSi and Cr₃Si lay about 0.1 to 0.2 eV per atom above measured ones, but those of Pt's alloys with Cr or Fe (CrPt₃, FePt, FePt₃ and Fe₃Pt) lay about as far below.", "r²SCAN can give a metal moments that are too large, or that the real one lacks, and can choose the wrong order."], "values": {"formation_energy_eV_per_atom": -0.207, "energy_above_hull_meV_per_atom": 30, "cohesive_energy_eV_per_atom": 5.38, "band_gap_eV": 0.0, "states_at_fermi_level_per_eV_per_atom": 1.03, "unenhanced_sommerfeld_coefficient_mJ_per_K2_per_mol_of_atoms": 2.43, "density_g_per_cm3": 11.52, "volume_Å3_per_atom": 12.58, "magnetic_order": "ferrimagnetic", "kind_of_order_is_decided_in_this_method": true, "net_moment_μB_per_formula_unit": 6.62, "formation_energy_with_spin_orbit_eV_per_atom": -0.205, "band_gap_with_spin_orbit_eV": 0.0, "states_at_fermi_level_with_spin_orbit_per_eV_per_atom": 0.98, "dimensions_of_bonding": 3, "is_polar": false, "nearest_neighbours_Å": {"Co–Co": 2.36, "Co–Pt": 2.78, "Nb–Co": 2.78}, "neighbours": {"Nb": "12 Co at 2.78 Å and 4 Pt at 2.90 Å", "Co": "6 Co (3 at 2.36 and 3 at 2.38 Å), 3 Nb at 2.78 Å and 3 Pt at 2.78 Å [icosahedron]", "Pt": "12 Co at 2.78 Å and 4 Nb at 2.90 Å"}, "lowest_mixture_of_other_formulas": [{"formula": "Co", "share_of_atoms": 0.667}, {"formula": "NbPt", "space_group": "P4/mmm", "share_of_atoms": 0.333, "formation_energy_eV_per_atom": -0.71, "structure_is_by_analogy": true}], "energy_above_that_mixture_meV_per_atom": 30}, "structure": {"cell": {"a": 6.708}, "sites": [["Nb", "4a", 0, 0, 0], ["Co", "16e", 0.6256, 0.6256, 0.6256], ["Pt", "4c", 0.25, 0.25, 0.25]], "relaxed_in": "r²SCAN", "before_relaxation": {"source": "a calculated one from the Alexandria database", "space_group": "F-43m", "cell": {"a": 6.717}, "sites": [["Nb", "4a", 0, 0, 0], ["Co", "16e", 0.6245, 0.6245, 0.6245], ["Pt", "4c", 0.25, 0.25, 0.25]]}}, "run_times": {"relaxation_and_ground_state": ["The learned potential PET-OMat, first guess at the structure, which DFT may not use (6 atoms): 10 s on 4 vCPUs (Intel Xeon).", "r²SCAN single point, 2 runs (6 atoms, spin-polarised): 18 s (5×5×5 k-mesh) and 23 s (432 k-points, light settings) on 4 vCPUs (Intel Xeon).", "r²SCAN relaxation (6 atoms, 8×8×8 k-mesh, spin-polarised, 5 steps): 27 s on 4 vCPUs (Intel Xeon).", "r²SCAN relaxation, 3 runs (spin-polarised): from 10 s (12 atoms, 256 k-points, 7 steps) to 59 s (6 atoms, 8×8×8 k-mesh, 10 steps) on 16 vCPUs, summing to 1.9 min.", "r²SCAN single point, 11 runs: from 6 s (6 atoms, 432 k-points, light settings) to 53 s (12 atoms, 216 k-points, spin-polarised, light settings) on 4 vCPUs (Intel Xeon), summing to 4.7 min.", "r²SCAN single point (12 atoms, 784 k-points, spin-polarised): 10 s on 16 vCPUs (AMD EPYC).", "r²SCAN single point with band energies (6 atoms, 11×11×11 k-mesh, bands at 108 k-points, spin-polarised): 44 s on 4 vCPUs (Intel Xeon).", "r²SCAN single point with density of states (6 atoms, 6×6×6 k-mesh, 12×12×12 k-mesh for the density of states, spin-polarised): 24 s on 4 vCPUs (Intel Xeon).", "r²SCAN+SOC single point with density of states (6 atoms, 6×6×6 k-mesh, 12×12×12 k-mesh for the density of states): 26 s on 16 vCPUs (Intel Xeon).", "Together these used 68 vCPU-minutes."]}}